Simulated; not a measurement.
{"formula": "Hf6InSn", "space_group": "Pm-3", "property": "magnetic ground state among collinear orders", "method": {"name": "r²SCAN", "program": "dft", "known_error": "On metals with no moment on V to Ni or in an f shell in our tests, it told rightly whether a magnet has a net moment or is an antiferromagnet in 4 of 7, gave moments to 7 of 18 that have no magnetic order, and made weak magnets' moments several times too large. Its competing phases and elements may have used any of our builds. Put on one zero, their energies agreed within 0.13 meV per atom in nine of ten, but about one magnetic run in fifty ended in another state."}, "notes": ["The moments are spins alone, and a site's is that within a sphere whose radius is about 0.4 of its atom's shortest bond.", "The values with spin–orbit coupling rest on a further run, with no atom moved and the spins started along c. All the others leave it out.", "The polarisation is averaged over about 0.1 eV.", "This is the lowest state found from seven collinear starts."], "caution": "Some of these results are doubtful; see the notes after them.", "structure": {"cell": {"a": 5.572}, "sites": [["Hf", "6f", 0.2495, 0, 0.5], ["In", "1a", 0, 0, 0], ["Sn", "1b", 0.5, 0.5, 0.5]], "relaxed_in": "r²SCAN", "starting_structure": "a calculated one from the Alexandria database"}, "values": {"magnetic_order": "ferromagnetic", "kind_of_order_is_decided_in_this_method": false, "net_moment_μB_per_formula_unit": 0.77, "magnetisation_T": 0.052, "site_moments_μB": {"Hf": 0.06}, "spin_polarisation_at_fermi_level_percent": 18, "with_spin_orbit": {"net_spin_moment_μB_per_formula_unit": 0.22}, "without_it_on_the_same_k_points": {"net_spin_moment_μB_per_formula_unit": 0.41}}, "ground_state": {"method": "r²SCAN", "program": "dft", "energy_above_hull_meV_per_atom": 43}, "notes_on_the_results": {"notes": ["Its moments are too faint for the states to be ranked, so the kind of order isn't decided.", "DFT often gives a metal weak moments that the real one lacks, so this one's may not be real.", "Its states at the Fermi level have no value with spin–orbit coupling, since the ground state and the further runs with it and without it don't all have the same net moment, which may or may not be the coupling's doing."]}}